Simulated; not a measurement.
{"title": "Mo dissolved in ZrSi₂", "series": ["Guests in ZrSi₂, between the sites", "Guests in ZrSi₂, on the Si site", "Guests in ZrSi₂, on the Zr site", "Mo in silicides, between the sites", "Mo in silicides, on a metal's site", "Mo in silicides, on a non-metal's site"], "method": "Plane-wave PAW DFT in our DFT code, in a neutral periodic cell of the ideal crystal, of fixed size, at 0 K, with no zero-point energy or spin–orbit coupling. The learned potential PET-MAD-S 1.6 proposed starting structures, and gives none of the values. r²SCAN relaxed them with quicker settings: a 2×2×2 k-mesh, a smearing of 0.2 eV, coarser grids, larger cores for a host's late metals, and plane waves that fade out around 390 eV. r²SCAN's energies are single points at those structures, on a 5×5×5 mesh (interpolated from a coarser one) with that cutoff at 450 eV and a search for lower electronic and magnetic states, and are extrapolated from a smearing of 0.1 eV to none. PBEsol, RPBE and optB86b-vdW gave single points on the coarse mesh, with spin only where r²SCAN has moments and with those structures stretched to each one's own lattice, and take r²SCAN's correction for the mesh.", "definitions": "A solution energy is that of putting one guest atom in the crystal, and is positive where that costs energy. The guest comes from body-centred cubic Mo. A removed host atom goes to a reservoir at either of two limits. Each is where the host meets that pure element (hexagonal close-packed Zr; diamond-cubic Si) or, if that comes first, where the other element's vacancies cost nothing. Each method has its own limits, which are named as in r²SCAN. These are outer bounds, which ignore antisites, the host's other compounds and any that the guest would form. A relaxation volume is by how much the defect would swell the crystal at a fixed shape (which the bulk modulus also assumes), from the cell's pressure. The strain energy is roughly what that swelling would take off the solution energy, and hasn't been taken off. A route's highest saddle includes the making of any vacancy, and so is its activation energy in equilibrium, along its easiest direction. Routes and sites that aren't listed aren't compared, and may be lower.", "known_errors": "These solution energies haven't been checked against measurements. Interstitials' barriers in compounds haven't been checked against measurements. In compounds, activation energies were on average 51% off the measured ones, and 9 of 10 were too high. That misses our mark for the values. In tests, a final mesh 1.6 times as dense moved 9 solution energies by 0.03 eV on average (0.9% of their size, and 0.06 eV at most). Cells of twice the size moved 15 solution energies by 0.05 eV on average (1.4% of their size, and 0.19 eV at most). VASP in our DFT code's place moved 9 solution energies by 0.01 eV on average (0.3% of their size, and 0.03 eV at most).", "doubts": ["Some of these results are doubtful; see the notes after them."], "host": {"name": "ZrSi₂", "structure": "ZrSi₂ type (C49)", "space_group": "Cmcm (63)", "r²SCAN lattice constants, Å": [3.688, 14.868, 3.666], "r²SCAN bulk modulus, GPa": 133, "supercell": "120 sites, at least 13.93 Å from their images", "formation energy, eV per atom": {"r²SCAN": -0.66, "PBEsol": -0.76, "RPBE": -0.63, "optB86b-vdW": -0.67}, "r²SCAN mean Bader charges, e": {"Zr": 1.44, "Si": -0.72}, "r²SCAN chemical potentials, in eV from the pure elements'": {"Zr-rich (where Si vacancies cost nothing)": {"Zr": -0.4, "Si": -0.79}, "Si-rich": {"Zr": -1.99, "Si": 0.0}}}, "sites": {"on the Zr site": {"solution energy, eV": {"against pure Zr": {"r²SCAN": 2.34, "PBEsol": 2.18, "RPBE": 2.13, "optB86b-vdW": 2.24}, "Zr-rich (where Si vacancies cost nothing)": {"r²SCAN": 1.93, "PBEsol": 2.18, "RPBE": 1.9, "optB86b-vdW": 2.24}, "Si-rich": {"r²SCAN": 0.35, "PBEsol": -0.1, "RPBE": 0.24, "optB86b-vdW": 0.23}}, "agreement": "r²SCAN, PBEsol, RPBE and optB86b-vdW put its value against pure Zr from 2.13 to 2.34 eV, a spread of 9% of r²SCAN's value.", "in r²SCAN": {"guest's nearest atoms' distances, Å": {"Si": [2.65, 2.66, 2.67, 2.67, 2.68, 2.68, 2.68, 2.68, 3.09, 3.09]}, "guest's Bader charge, e": 0.41, "guest's Bader volume, Å³": 16.1, "guest's moment, μB": 0.0, "relaxation volume, Å³": -8.3, "those distances in the perfect crystal, Å": {"Si": [2.72, 2.72, 2.72, 2.72, 2.82, 2.82, 2.82, 2.82, 2.98, 2.98]}, "guest's distance from the site, Å": 0.18, "largest move of a host atom, Å": 0.11, "strain energy of the fixed cell, eV": 0.01, "atoms around the guest (x y z from it, Å)": "Si 0.00 -1.94 1.81; Si 0.00 -1.94 -1.81; Si -1.83 -1.94 0.00; Si 1.83 -1.94 0.00; Si -1.77 0.93 1.78; Si 1.77 0.93 1.78; Si -1.77 0.93 -1.78; Si 1.77 0.93 -1.78; Si -1.81 2.51 0.00; Si 1.81 2.51 0.00"}}, "on the Si site": {"solution energy, eV": {"against pure Si": {"r²SCAN": 1.81, "PBEsol": 2.07, "RPBE": 1.78, "optB86b-vdW": 1.91}, "Zr-rich (where Si vacancies cost nothing)": {"r²SCAN": 1.02, "PBEsol": 0.93, "RPBE": 0.95, "optB86b-vdW": 0.91}, "Si-rich": {"r²SCAN": 1.81, "PBEsol": 2.07, "RPBE": 1.78, "optB86b-vdW": 1.91}}, "agreement": "r²SCAN, PBEsol, RPBE and optB86b-vdW put its value against pure Si from 1.78 to 2.07 eV, a spread of 16% of r²SCAN's value.", "in r²SCAN": {"guest's nearest atoms' distances, Å": {"Si": [2.63, 2.63, 2.79, 2.79, 2.79, 2.79], "Zr": [2.75, 2.75, 2.75, 2.75]}, "guest's Bader charge, e": -0.13, "guest's Bader volume, Å³": 17.4, "guest's moment, μB": 0.0, "relaxation volume, Å³": 5.7, "those distances in the perfect crystal, Å": {"Si": [2.39, 2.39], "Zr": [2.72, 2.72, 2.72, 2.72, 2.98, 2.98]}, "guest's distance from the site, Å": 0.78, "largest move of a host atom, Å": 0.33, "strain energy of the fixed cell, eV": 0.01, "atoms around the guest (x y z from it, Å)": "Si 0.00 2.02 1.68; Si 0.00 2.02 -1.68; Zr -1.94 0.00 1.94; Zr 1.94 0.00 1.94; Zr -1.94 0.00 -1.94; Zr 1.94 0.00 -1.94; Si -1.82 -2.12 0.00; Si 1.82 -2.12 0.00; Si 0.00 -2.11 1.83; Si 0.00 -2.11 -1.83", "each Wyckoff site's energy over the lowest, with the quicker settings, eV": [["4c", 0.0], ["4c", 0.76]]}}, "added, as an interstitial": {"solution energy, eV": {"r²SCAN": 1.31, "PBEsol": 1.59, "RPBE": 1.34, "optB86b-vdW": 1.51}, "agreement": "r²SCAN, PBEsol, RPBE and optB86b-vdW put it from 1.31 to 1.59 eV, a spread of 21% of r²SCAN's value.", "in r²SCAN": {"form": "The guest lies off the sites, 2.0 Å from the nearest.", "guest's nearest atoms' distances, Å": {"Si": [2.34, 2.34, 2.34, 2.34, 2.36], "Zr": [2.91, 2.97, 2.97, 2.97, 2.97]}, "guest's Bader charge, e": -0.59, "guest's Bader volume, Å³": 16.3, "guest's moment, μB": 0.0, "relaxation volume, Å³": 23.8, "atoms around the guest (x y z from it, Å)": "Si 2.17 0.87 0.00; Si -2.17 0.87 0.00; Si 0.00 0.86 -2.17; Si 0.00 0.86 2.17; Si 0.00 -2.36 0.00; Zr 0.00 2.91 0.00; Zr 1.87 -1.34 -1.88; Zr -1.87 -1.34 -1.88; Zr -1.87 -1.34 1.88; Zr 1.87 -1.34 1.88", "strain energy of the fixed cell, eV": 0.12}}}, "compared": {"Zr-rich (where Si vacancies cost nothing)": {"lowest of these sites": {"r²SCAN": "Si site", "PBEsol": "Si site", "RPBE": "Si site", "optB86b-vdW": "Si site"}, "each route's highest saddle over the guest on its lowest site, eV": {"as an interstitial": {"r²SCAN": 3.52, "PBEsol": 3.64, "RPBE": 3.43, "optB86b-vdW": 3.69}, "by Zr vacancies": {"r²SCAN": 8.36, "PBEsol": 9.38, "RPBE": 8.09, "optB86b-vdW": 9.08}}, "lowest of these routes": {"r²SCAN": "as an interstitial", "PBEsol": "as an interstitial", "RPBE": "as an interstitial", "optB86b-vdW": "as an interstitial"}}, "Si-rich": {"lowest of these sites": {"r²SCAN": "Zr site", "PBEsol": "Zr site", "RPBE": "Zr site", "optB86b-vdW": "Zr site"}, "each route's highest saddle over the guest on its lowest site, eV": {"as an interstitial": {"r²SCAN": 4.2, "PBEsol": 4.68, "RPBE": 4.13, "optB86b-vdW": 4.37}, "by Zr vacancies": {"r²SCAN": 5.87, "PBEsol": 5.85, "RPBE": 5.47, "optB86b-vdW": 5.74}}, "lowest of these routes": {"r²SCAN": "as an interstitial", "PBEsol": "as an interstitial", "RPBE": "as an interstitial", "optB86b-vdW": "as an interstitial"}}}, "notes_on_the_results": {"doubts": ["The route by Zr vacancies has doubts, which its own record lists."]}, "run_times": ["r²SCAN relaxation of the perfect supercell, in our DFT code (120 atoms): 83 s on 16 vCPUs (AMD EPYC).", "r²SCAN single points at the full cutoff, on the fine mesh with a search for lower electronic states, and on the coarse mesh, in our DFT code, 9 runs (120 to 121 atoms): 30 to 41 s each on one H100.", "single points in PBEsol, RPBE, optB86b-vdW, in our DFT code, 4 runs (120 to 121 atoms): 11 to 37 s each on one H100.", "relaxations of a reference crystal or molecule in each functional, in our DFT code, 8 runs (1 to 8 atoms): 5 to 79 s each on 8 vCPUs (AMD EPYC).", "a search for single sites' forms with the learned potential PET-MAD-S 1.6, which only proposes structures, 2 runs (120 atoms): 115 to 133 s each on 4 vCPUs (Intel Xeon).", "r²SCAN relaxations of one site, in our DFT code, 2 runs (120 atoms): 232 to 873 s each on 8 vCPUs (AMD EPYC).", "a search for forms and paths with the learned potential PET-MAD-S 1.6, which only proposes structures (121 atoms): 1,958 s on 8 vCPUs (AMD EPYC).", "a stretch of the search for the lowest path, which is many r²SCAN relaxations and elastic bands, in our DFT code (121 atoms): 652 s on one H100."]}